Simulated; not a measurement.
{"material": "amorphous Al₀.₆Hf₀.₄O₁.₇ on GaN", "family": "amorphous insulators on GaN and silicon carbide", "design": {"channel": "GaN", "host": "Al", "guest": "Hf", "share": 0.4, "nitrogen": 0}, "what": "one periodic stack of amorphous Al₀.₆Hf₀.₄O₁.₇ and GaN(0001), with two interfaces", "formula": "Al26Ga120Hf17H18N120O82", "method": "Quenched from the melt with the learned potential PET-MAD, and partly relaxed in r²SCAN with the channel's inner planes held. The barriers use this stack's line-up, HSE06 edges for the channel, and dielectric-dependent PBE0 edges for the vibrating glass. The channel is two mirrored halves, whose backs are capped with hydrogen and face each other across a gap.", "check_against_measurements": {"summary": "Barriers for holes were compared with 18 photoemission values from three groups, mostly of simple oxides on GaN. A change of insulator within one group's values was 0.63 eV off, against 1.03 eV for predicting no change, but among the metal oxides alone it was hardly better than predicting no change. Barriers for electrons failed the same check (1.6 eV off, no better than no change), and oxynitrides, the interface's own dipole and the other properties are unchecked.", "properties": {"barrier for holes": {"bar": "missed, with an error in a change of 0.63 eV, where 0.5 was allowed and predicting no change gives 1.03", "least_change_taken_as_resolved": "0.65 eV"}}, "failed": {"barrier for electrons": "an error in a change of 1.63 eV, against a bar of 0.50 and 1.60 for predicting no change"}}, "known_limit": "Against 12 measured cases on GaN and SiC, ten of this method's conduction edges were within about 0.8 eV, as often high as low. MgO's was about 3 eV too low, and that of an oxide of Al and Ti 1.5 eV too high. So a change in the barrier for electrons between insulators was no better than predicting none.", "caveats": ["By our own rule, a cell is partly crystallised if its cations' strongest Bragg peak is over half a perfect crystal's. Glassy ones have 0.15 to 0.4 of it, and some lie between.", "The hybrid's gaps of these glasses can miss those of real films by about 2 eV either way. Silica's is 9.9 eV against a measured 8.9 (Afanas'ev and Stesmans, 2000), and MgO's barriers on GaN are 2.3 eV for holes and 0.1 for electrons, against a measured 1.2 and 2.8 (Supardan and colleagues, 2019)."], "against_photoemission": "This very pair wasn't compared. In the check's Al₂O₃ on GaN, the insulator's conduction edge over the channel's valence edge is 0.13 eV above the median of 3 series of measurements (whose values span 0.8 eV), and the barrier for holes is within 0.1 eV of the median of 2 series of measurements (whose values span 0.8 eV). In the check's Al₀.₆₄Ti₀.₃₆O₁.₆₈ on GaN, the insulator's conduction edge over the channel's valence edge is 1.55 eV above one group's measured value, and the barrier for holes is 0.66 eV above one group's measured value. This design may miss by another amount.", "quench_ps": 14.1, "partly_crystallised": false, "strongest_bragg_peak_of_the_cations": 0.252, "barriers_ev": {"electrons": 3.357, "holes": 0.3}, "r2scan_gap_at_one_k_point_ev": 1.203, "largest_force_left_ev_angstrom": 0.112, "structure_from_learned_potential": {"lattice_angstrom": [[9.567, 5.524, 0.0], [-9.567, 5.524, 0.0], [0.0, 0.0, 46.111]], "sites_fractional": [["Ga", 0.9965, 0.4998, 0.6077], ["Ga", 0.166, 0.8309, 0.6081], ["Ga", 0.0024, 0.9997, 0.6084], ["Ga", 0.1669, 0.3324, 0.6085], ["Ga", 0.3304, 0.6628, 0.6077], ["Ga", 0.3316, 0.1666, 0.6078], ["Ga", 0.4999, 0.4992, 0.609], ["Ga", 0.6685, 0.8358, 0.6083], ["Ga", 0.5023, 0.0016, 0.6093], ["Ga", 0.6673, 0.3338, 0.6068], ["Ga", 0.8338, 0.6627, 0.6087], ["Ga", 0.8389, 0.1717, 0.6077], ["N", 0.1653, 0.6644, 0.5942], ["N", 0.3346, 0.9995, 0.5956], ["N", 0.1657, 0.1666, 0.5941], ["N", 0.3331, 0.4976, 0.5946], ["N", 0.4994, 0.8327, 0.595], ["N", 0.4991, 0.3332, 0.5941], ["N", 0.6683, 0.6681, 0.5957], ["N", 0.8352, 0.0012, 0.5951], ["N", 0.6688, 0.1668, 0.5945], ["N", 0.8324, 0.4998, 0.5931], ["N", 0.9991, 0.8314, 0.5946], ["N", 0.003, 0.336, 0.5941], ["Ga", 0.1664, 0.6662, 0.552], ["Ga", 0.3338, 0.9999, 0.5525], ["Ga", 0.1665, 0.1668, 0.552], ["Ga", 0.3333, 0.4993, 0.5522], ["Ga", 0.4999, 0.8334, 0.5524], ["Ga", 0.4998, 0.3336, 0.552], ["Ga", 0.667, 0.6667, 0.5526], ["Ga", 0.8338, 0.0001, 0.5523], ["Ga", 0.6669, 0.1666, 0.5521], ["Ga", 0.8334, 0.5003, 0.5515], ["Ga", 0.9997, 0.8329, 0.5523], ["Ga", 0.0006, 0.3338, 0.5519], ["N", 0.0, 0.5, 0.5383], ["N", 0.1667, 0.8333, 0.5383], ["N", 0.0, 0.0, 0.5383], ["N", 0.1667, 0.3333, 0.5383], ["N", 0.3333, 0.6667, 0.5383], ["N", 0.3333, 0.1667, 0.5383], ["N", 0.5, 0.5, 0.5383], ["N", 0.6667, 0.8333, 0.5383], ["N", 0.5, 0.0, 0.5383], ["N", 0.6667, 0.3333, 0.5383], ["N", 0.8333, 0.6667, 0.5383], ["N", 0.8333, 0.1667, 0.5383], ["Ga", 0.0, 0.5, 0.4958], ["Ga", 0.1667, 0.8333, 0.4958], ["Ga", 0.0, 0.0, 0.4958], ["Ga", 0.1667, 0.3333, 0.4958], ["Ga", 0.3333, 0.6667, 0.4958], ["Ga", 0.3333, 0.1667, 0.4958], ["Ga", 0.5, 0.5, 0.4958], ["Ga", 0.6667, 0.8333, 0.4958], ["Ga", 0.5, 0.0, 0.4958], ["Ga", 0.6667, 0.3333, 0.4958], ["Ga", 0.8333, 0.6667, 0.4958], ["Ga", 0.8333, 0.1667, 0.4958], ["N", 0.1667, 0.6667, 0.4819], ["N", 0.3333, 1.0, 0.4819], ["N", 0.1667, 0.1667, 0.4819], ["N", 0.3333, 0.5, 0.4819], ["N", 0.5, 0.8333, 0.4819], ["N", 0.5, 0.3333, 0.4819], ["N", 0.6667, 0.6667, 0.4819], ["N", 0.8333, 1.0, 0.4819], ["N", 0.6667, 0.1667, 0.4819], ["N", 0.8333, 0.5, 0.4819], ["N", 0.0, 0.8333, 0.4819], ["N", 1.0, 0.3333, 0.4819], ["Ga", 0.1667, 0.6667, 0.4395], ["Ga", 0.3333, 1.0, 0.4395], ["Ga", 0.1667, 0.1667, 0.4395], ["Ga", 0.3333, 0.5, 0.4395], ["Ga", 0.5, 0.8333, 0.4395], ["Ga", 0.5, 0.3333, 0.4395], ["Ga", 0.6667, 0.6667, 0.4395], ["Ga", 0.8333, 1.0, 0.4395], ["Ga", 0.6667, 0.1667, 0.4395], ["Ga", 0.8333, 0.5, 0.4395], ["Ga", 0.0, 0.8333, 0.4395], ["Ga", 1.0, 0.3333, 0.4395], ["N", 0.0, 0.5, 0.4256], ["N", 0.1667, 0.8333, 0.4256], ["N", 0.0, 0.0, 0.4256], ["N", 0.1667, 0.3333, 0.4256], ["N", 0.3333, 0.6667, 0.4256], ["N", 0.3333, 0.1667, 0.4256], ["N", 0.5, 0.5, 0.4256], ["N", 0.6667, 0.8333, 0.4256], ["N", 0.5, 0.0, 0.4256], ["N", 0.6667, 0.3333, 0.4256], ["N", 0.8333, 0.6667, 0.4256], ["N", 0.8333, 0.1667, 0.4256], ["Ga", 0.0, 0.5, 0.3832], ["Ga", 0.1667, 0.8333, 0.3832], ["Ga", 0.0, 0.0, 0.3832], ["Ga", 0.1667, 0.3333, 0.3832], ["Ga", 0.3333, 0.6667, 0.3832], ["Ga", 0.3333, 0.1667, 0.3832], ["Ga", 0.5, 0.5, 0.3832], ["Ga", 0.6667, 0.8333, 0.3832], ["Ga", 0.5, 0.0, 0.3832], ["Ga", 0.6667, 0.3333, 0.3832], ["Ga", 0.8333, 0.6667, 0.3832], ["Ga", 0.8333, 0.1667, 0.3832], ["N", 0.1667, 0.6667, 0.3693], ["N", 0.3333, 1.0, 0.3693], ["N", 0.1667, 0.1667, 0.3693], ["N", 0.3333, 0.5, 0.3693], ["N", 0.5, 0.8333, 0.3693], ["N", 0.5, 0.3333, 0.3693], ["N", 0.6667, 0.6667, 0.3693], ["N", 0.8333, 1.0, 0.3693], ["N", 0.6667, 0.1667, 0.3693], ["N", 0.8333, 0.5, 0.3693], ["N", 0.0, 0.8333, 0.3693], ["N", 1.0, 0.3333, 0.3693], ["H", 0.3333, 1.0, 0.3472], ["H", 0.1667, 0.1667, 0.3472], ["H", 0.3333, 0.5, 0.3472], ["H", 0.5, 0.8333, 0.3472], ["H", 0.6667, 0.6667, 0.3472], ["H", 0.6667, 0.1667, 0.3472], ["H", 0.8333, 0.5, 0.3472], ["H", 0.0, 0.8333, 0.3472], ["H", 1.0, 0.3333, 0.3472], ["Ga", 0.9967, 0.4966, 0.0014], ["Ga", 0.1703, 0.832, 0.0027], ["Ga", 0.0083, 0.9998, 0.0017], ["Ga", 0.1634, 0.3256, 0.9988], ["Ga", 0.3291, 0.662, 0.0026], ["Ga", 0.3364, 0.1706, 0.0008], ["Ga", 0.4985, 0.5023, 0.0006], ["Ga", 0.6699, 0.8525, 0.9995], ["Ga", 0.4999, 0.0088, 0.9965], ["Ga", 0.665, 0.3447, 0.0002], ["Ga", 0.8358, 0.6696, 0.0003], ["Ga", 0.8174, 0.147, 0.9994], ["N", 0.1636, 0.6622, 0.0155], ["N", 0.3341, 0.002, 0.014], ["N", 0.1688, 0.1676, 0.0148], ["N", 0.3283, 0.4946, 0.0143], ["N", 0.4949, 0.836, 0.0125], ["N", 0.5, 0.3384, 0.015], ["N", 0.6679, 0.6762, 0.0112], ["N", 0.8432, 1.0, 0.0155], ["N", 0.6659, 0.1743, 0.0125], ["N", 0.8345, 0.5034, 0.0149], ["N", 0.0023, 0.832, 0.0149], ["N", 0.9922, 0.3232, 0.0108], ["Ga", 0.1661, 0.6661, 0.0573], ["Ga", 0.3344, 0.0007, 0.0563], ["Ga", 0.1672, 0.1671, 0.0567], ["Ga", 0.3325, 0.4985, 0.0566], ["Ga", 0.4995, 0.8345, 0.0558], ["Ga", 0.5001, 0.3338, 0.0568], ["Ga", 0.6672, 0.6685, 0.0555], ["Ga", 0.835, 0.0001, 0.0572], ["Ga", 0.6663, 0.1677, 0.0556], ["Ga", 0.8333, 0.5003, 0.0568], ["Ga", 0.0001, 0.8332, 0.0569], ["Ga", 0.9991, 0.3313, 0.0554], ["N", 0.0, 0.5, 0.0702], ["N", 0.1667, 0.8333, 0.0702], ["N", 0.0, 0.0, 0.0702], ["N", 0.1667, 0.3333, 0.0702], ["N", 0.3333, 0.6667, 0.0702], ["N", 0.3333, 0.1667, 0.0702], ["N", 0.5, 0.5, 0.0702], ["N", 0.6667, 0.8333, 0.0702], ["N", 0.5, 0.0, 0.0702], ["N", 0.6667, 0.3333, 0.0702], ["N", 0.8333, 0.6667, 0.0702], ["N", 0.8333, 0.1667, 0.0702], ["Ga", 0.0, 0.5, 0.1126], ["Ga", 0.1667, 0.8333, 0.1126], ["Ga", 0.0, 0.0, 0.1126], ["Ga", 0.1667, 0.3333, 0.1126], ["Ga", 0.3333, 0.6667, 0.1126], ["Ga", 0.3333, 0.1667, 0.1126], ["Ga", 0.5, 0.5, 0.1126], ["Ga", 0.6667, 0.8333, 0.1126], ["Ga", 0.5, 0.0, 0.1126], ["Ga", 0.6667, 0.3333, 0.1126], ["Ga", 0.8333, 0.6667, 0.1126], ["Ga", 0.8333, 0.1667, 0.1126], ["N", 0.1667, 0.6667, 0.1265], ["N", 0.3333, 1.0, 0.1265], ["N", 0.1667, 0.1667, 0.1265], ["N", 0.3333, 0.5, 0.1265], ["N", 0.5, 0.8333, 0.1265], ["N", 0.5, 0.3333, 0.1265], ["N", 0.6667, 0.6667, 0.1265], ["N", 0.8333, 1.0, 0.1265], ["N", 0.6667, 0.1667, 0.1265], ["N", 0.8333, 0.5, 0.1265], ["N", 0.0, 0.8333, 0.1265], ["N", 1.0, 0.3333, 0.1265], ["Ga", 0.1667, 0.6667, 0.169], ["Ga", 0.3333, 1.0, 0.169], ["Ga", 0.1667, 0.1667, 0.169], ["Ga", 0.3333, 0.5, 0.169], ["Ga", 0.5, 0.8333, 0.169], ["Ga", 0.5, 0.3333, 0.169], ["Ga", 0.6667, 0.6667, 0.169], ["Ga", 0.8333, 1.0, 0.169], ["Ga", 0.6667, 0.1667, 0.169], ["Ga", 0.8333, 0.5, 0.169], ["Ga", 0.0, 0.8333, 0.169], ["Ga", 1.0, 0.3333, 0.169], ["N", 0.0, 0.5, 0.1829], ["N", 0.1667, 0.8333, 0.1829], ["N", 0.0, 0.0, 0.1829], ["N", 0.1667, 0.3333, 0.1829], ["N", 0.3333, 0.6667, 0.1829], ["N", 0.3333, 0.1667, 0.1829], ["N", 0.5, 0.5, 0.1829], ["N", 0.6667, 0.8333, 0.1829], ["N", 0.5, 0.0, 0.1829], ["N", 0.6667, 0.3333, 0.1829], ["N", 0.8333, 0.6667, 0.1829], ["N", 0.8333, 0.1667, 0.1829], ["Ga", 0.0, 0.5, 0.2253], ["Ga", 0.1667, 0.8333, 0.2253], ["Ga", 0.0, 0.0, 0.2253], ["Ga", 0.1667, 0.3333, 0.2253], ["Ga", 0.3333, 0.6667, 0.2253], ["Ga", 0.3333, 0.1667, 0.2253], ["Ga", 0.5, 0.5, 0.2253], ["Ga", 0.6667, 0.8333, 0.2253], ["Ga", 0.5, 0.0, 0.2253], ["Ga", 0.6667, 0.3333, 0.2253], ["Ga", 0.8333, 0.6667, 0.2253], ["Ga", 0.8333, 0.1667, 0.2253], ["N", 0.1667, 0.6667, 0.2392], ["N", 0.3333, 1.0, 0.2392], ["N", 0.1667, 0.1667, 0.2392], ["N", 0.3333, 0.5, 0.2392], ["N", 0.5, 0.8333, 0.2392], ["N", 0.5, 0.3333, 0.2392], ["N", 0.6667, 0.6667, 0.2392], ["N", 0.8333, 1.0, 0.2392], ["N", 0.6667, 0.1667, 0.2392], ["N", 0.8333, 0.5, 0.2392], ["N", 0.0, 0.8333, 0.2392], ["N", 1.0, 0.3333, 0.2392], ["H", 0.3333, 1.0, 0.2613], ["H", 0.1667, 0.1667, 0.2613], ["H", 0.3333, 0.5, 0.2613], ["H", 0.5, 0.8333, 0.2613], ["H", 0.6667, 0.6667, 0.2613], ["H", 0.6667, 0.1667, 0.2613], ["H", 0.8333, 0.5, 0.2613], ["H", 0.0, 0.8333, 0.2613], ["H", 1.0, 0.3333, 0.2613], ["Hf", 0.2347, 0.7321, 0.6777], ["O", 0.3344, 0.5268, 0.9112], ["Al", 0.5826, 0.4836, 0.9356], ["O", 0.2842, 0.5406, 0.8555], ["Al", 0.4863, 0.0057, 0.6874], ["O", 0.2745, 0.7933, 0.8623], ["O", 0.3381, 0.2975, 0.6973], ["Al", 0.4355, 0.041, 0.7851], ["O", 0.7004, 0.997, 0.9707], ["O", 0.1439, 0.0804, 0.8087], ["O", 0.0362, 0.2164, 0.7028], ["O", 0.8555, 0.3878, 0.6962], ["Hf", 0.6257, 0.0172, 0.9283], ["Al", 0.1817, 0.151, 0.9411], ["Hf", 0.874, 0.3447, 0.774], ["Hf", 0.1283, 0.6858, 0.786], ["Al", 0.8432, 0.515, 0.9454], ["O", 0.2731, 0.0766, 0.9171], ["Al", 0.609, 0.562, 0.7827], ["O", 0.6812, 0.6195, 0.913], ["O", 0.7279, 0.5458, 0.8048], ["O", 0.5346, 0.9601, 0.7881], ["Hf", 0.0734, 0.7151, 0.8758], ["O", 0.0242, 0.9942, 0.648], ["O", 0.0526, 0.9956, 0.9619], ["O", 0.1738, 0.6679, 0.9102], ["O", 0.1548, 0.8076, 0.6477], ["Hf", 0.4289, 0.6029, 0.8239], ["O", 0.1642, 0.8065, 0.9621], ["O", 0.5325, 0.1877, 0.6951], ["O", 0.8795, 0.6856, 0.9602], ["O", 0.9343, 0.1943, 0.7742], ["Al", 0.0555, 0.2569, 0.743], ["O", 0.1201, 0.3432, 0.8178], ["Hf", 0.0004, 0.1442, 0.8144], ["O", 0.4998, 0.5089, 0.6492], ["O", 0.9578, 0.135, 0.8552], ["O", 0.197, 0.2482, 0.756], ["Al", 0.6971, 0.2368, 0.7115], ["O", 0.292, 0.9148, 0.8081], ["Al", 0.1432, 0.9297, 0.8215], ["O", 0.0361, 0.8254, 0.9101], ["O", 0.9997, 0.4951, 0.8054], ["Al", 0.3145, 0.4858, 0.9464], ["O", 0.2243, 0.7809, 0.7491], ["O", 0.3447, 0.1971, 0.9618], ["O", 0.1387, 0.5343, 0.6943], ["O", 0.0646, 0.0959, 0.9076], ["O", 0.2655, 0.6378, 0.807], ["O", 0.1414, 0.314, 0.6491], ["Hf", 0.1667, 0.1686, 0.677], ["Hf", 0.8474, 0.84, 0.7387], ["O", 0.8476, 0.1695, 0.6486], ["Al", 0.4423, 0.1576, 0.9332], ["O", 0.2805, 0.6137, 0.9634], ["O", 0.3513, 0.0856, 0.757], ["O", 0.7511, 0.9299, 0.7533], ["Al", 0.0139, 0.5373, 0.722], ["Al", 0.9074, 0.0607, 0.8888], ["O", 0.0256, 0.5345, 0.8571], ["O", 0.6744, 0.4745, 0.6955], ["O", 0.8085, 0.0977, 0.9119], ["O", 0.5122, 0.4178, 0.7544], ["Al", 0.6037, 0.5279, 0.7244], ["Al", 0.0303, 0.8362, 0.9474], ["Hf", 0.2035, 0.9345, 0.7332], ["O", 0.7732, 0.9539, 0.8152], ["O", 0.539, 0.0164, 0.6489], ["Al", 0.6577, 0.3278, 0.8954], ["O", 0.1833, 0.3115, 0.9575], ["Al", 0.8114, 0.4833, 0.6672], ["O", 0.9612, 0.473, 0.6472], ["Al", 0.5985, 0.2252, 0.8307], ["Al", 0.6984, 0.0234, 0.6623], ["O", 0.0311, 0.8912, 0.7548], ["Al", 0.4083, 0.8979, 0.8364], ["Hf", 0.9868, 0.8225, 0.6734], ["O", 0.6701, 0.36, 0.8578], ["O", 0.7205, 0.6472, 0.7503], ["Hf", 0.0099, 0.3489, 0.6739], ["O", 0.4458, 0.8149, 0.6889], ["O", 0.3296, 0.1863, 0.6475], ["O", 0.9606, 0.5629, 0.7566], ["O", 0.4925, 0.0553, 0.9583], ["O", 0.132, 0.9279, 0.8597], ["O", 0.8663, 0.6537, 0.8644], ["O", 0.505, 0.8097, 0.8445], ["Al", 0.1589, 0.6536, 0.9475], ["O", 0.7967, 0.8783, 0.877], ["O", 0.3087, 0.927, 0.6964], ["Hf", 0.3549, 0.2677, 0.7783], ["O", 0.3228, 0.649, 0.6478], ["O", 0.8154, 0.448, 0.9116], ["O", 0.0295, 0.399, 0.7402], ["O", 0.4768, 0.202, 0.8026], ["O", 0.6671, 0.3562, 0.6462], ["O", 0.4346, 0.4437, 0.8042], ["Hf", 0.496, 0.3293, 0.6728], ["Hf", 0.8421, 0.5127, 0.8309], ["O", 0.5198, 0.6054, 0.7069], ["O", 0.4761, 0.5115, 0.9606], ["O", 0.6126, 0.6632, 0.8506], ["O", 0.5775, 0.1522, 0.9094], ["O", 0.7595, 0.3034, 0.8117], ["O", 0.6666, 0.8543, 0.6499], ["O", 0.5065, 0.8383, 0.9104], ["O", 0.5196, 0.0658, 0.8468], ["O", 0.0315, 0.7457, 0.8151], ["O", 0.8323, 0.8107, 0.6964], ["Al", 0.6864, 0.8523, 0.846], ["O", 0.6772, 0.427, 0.9632], ["Hf", 0.5032, 0.6807, 0.6714], ["Al", 0.1346, 0.9955, 0.8933], ["Al", 0.1294, 0.4941, 0.832], ["O", 0.0377, 0.6951, 0.6995], ["O", 0.5714, 0.7078, 0.7906], ["O", 0.9936, 0.5165, 0.9607], ["Hf", 0.35, 0.6842, 0.8884], ["Al", 0.7383, 0.6897, 0.8791], ["O", 0.8507, 0.6481, 0.649], ["Al", 0.6525, 0.8975, 0.7847], ["O", 0.5153, 0.3307, 0.9157], ["O", 0.713, 0.2604, 0.748], ["O", 0.6747, 0.0722, 0.6973], ["O", 0.1145, 0.9951, 0.6997]]}, "structure_after_r2scan": {"lattice_angstrom": [[9.567, 5.524, 0.0], [-9.567, 5.524, 0.0], [0.0, 0.0, 46.111]], "sites_fractional": [["Ga", 0.9977, 0.4992, 0.6077], ["Ga", 0.1662, 0.8301, 0.6077], ["Ga", 0.003, 0.9985, 0.6096], ["Ga", 0.1665, 0.3305, 0.6097], ["Ga", 0.3312, 0.6614, 0.6071], ["Ga", 0.3313, 0.1656, 0.6087], ["Ga", 0.4995, 0.4972, 0.6092], ["Ga", 0.6693, 0.8342, 0.6085], ["Ga", 0.5036, 0.0008, 0.609], ["Ga", 0.6665, 0.3324, 0.6066], ["Ga", 0.8342, 0.6608, 0.6092], ["Ga", 0.8395, 0.1707, 0.6082], ["N", 0.1662, 0.6639, 0.5939], ["N", 0.3355, 0.9995, 0.5956], ["N", 0.1652, 0.1649, 0.5946], ["N", 0.3325, 0.495, 0.5946], ["N", 0.5006, 0.8316, 0.5948], ["N", 0.498, 0.3315, 0.5941], ["N", 0.6686, 0.6665, 0.5959], ["N", 0.8362, 0.9999, 0.5953], ["N", 0.6699, 0.1663, 0.5944], ["N", 0.8329, 0.4988, 0.5931], ["N", 0.9987, 0.8306, 0.5948], ["N", 0.0037, 0.3348, 0.5944], ["Ga", 0.1664, 0.6661, 0.552], ["Ga", 0.334, 0.0003, 0.5527], ["Ga", 0.1663, 0.1667, 0.5525], ["Ga", 0.3329, 0.4985, 0.5524], ["Ga", 0.5002, 0.8334, 0.5524], ["Ga", 0.4994, 0.3333, 0.5522], ["Ga", 0.6671, 0.6665, 0.5529], ["Ga", 0.8342, 0.0, 0.5526], ["Ga", 0.6672, 0.1666, 0.5522], ["Ga", 0.8335, 0.5003, 0.5517], ["Ga", 0.9994, 0.833, 0.5526], ["Ga", 0.001, 0.3337, 0.5523], ["N", 0.0, 0.5, 0.5383], ["N", 0.1667, 0.8333, 0.5383], ["N", 0.0, 0.0, 0.5383], ["N", 0.1667, 0.3333, 0.5383], ["N", 0.3333, 0.6667, 0.5383], ["N", 0.3333, 0.1667, 0.5383], ["N", 0.5, 0.5, 0.5383], ["N", 0.6667, 0.8333, 0.5383], ["N", 0.5, 0.0, 0.5383], ["N", 0.6667, 0.3333, 0.5383], ["N", 0.8333, 0.6667, 0.5383], ["N", 0.8333, 0.1667, 0.5383], ["Ga", 0.0, 0.5, 0.4958], ["Ga", 0.1667, 0.8333, 0.4958], ["Ga", 0.0, 0.0, 0.4958], ["Ga", 0.1667, 0.3333, 0.4958], ["Ga", 0.3333, 0.6667, 0.4958], ["Ga", 0.3333, 0.1667, 0.4958], ["Ga", 0.5, 0.5, 0.4958], ["Ga", 0.6667, 0.8333, 0.4958], ["Ga", 0.5, 0.0, 0.4958], ["Ga", 0.6667, 0.3333, 0.4958], ["Ga", 0.8333, 0.6667, 0.4958], ["Ga", 0.8333, 0.1667, 0.4958], ["N", 0.1667, 0.6667, 0.4819], ["N", 0.3333, 1.0, 0.4819], ["N", 0.1667, 0.1667, 0.4819], ["N", 0.3333, 0.5, 0.4819], ["N", 0.5, 0.8333, 0.4819], ["N", 0.5, 0.3333, 0.4819], ["N", 0.6667, 0.6667, 0.4819], ["N", 0.8333, 1.0, 0.4819], ["N", 0.6667, 0.1667, 0.4819], ["N", 0.8333, 0.5, 0.4819], ["N", 0.0, 0.8333, 0.4819], ["N", 1.0, 0.3333, 0.4819], ["Ga", 0.1667, 0.6667, 0.4395], ["Ga", 0.3333, 1.0, 0.4395], ["Ga", 0.1667, 0.1667, 0.4395], ["Ga", 0.3333, 0.5, 0.4395], ["Ga", 0.5, 0.8333, 0.4395], ["Ga", 0.5, 0.3333, 0.4395], ["Ga", 0.6667, 0.6667, 0.4395], ["Ga", 0.8333, 1.0, 0.4395], ["Ga", 0.6667, 0.1667, 0.4395], ["Ga", 0.8333, 0.5, 0.4395], ["Ga", 0.0, 0.8333, 0.4395], ["Ga", 1.0, 0.3333, 0.4395], ["N", 0.0, 0.5, 0.4256], ["N", 0.1667, 0.8333, 0.4256], ["N", 0.0, 0.0, 0.4256], ["N", 0.1667, 0.3333, 0.4256], ["N", 0.3333, 0.6667, 0.4256], ["N", 0.3333, 0.1667, 0.4256], ["N", 0.5, 0.5, 0.4256], ["N", 0.6667, 0.8333, 0.4256], ["N", 0.5, 0.0, 0.4256], ["N", 0.6667, 0.3333, 0.4256], ["N", 0.8333, 0.6667, 0.4256], ["N", 0.8333, 0.1667, 0.4256], ["Ga", 0.0, 0.5, 0.3832], ["Ga", 0.1667, 0.8333, 0.3832], ["Ga", 0.0, 0.0, 0.3832], ["Ga", 0.1667, 0.3333, 0.3832], ["Ga", 0.3333, 0.6667, 0.3832], ["Ga", 0.3333, 0.1667, 0.3832], ["Ga", 0.5, 0.5, 0.3832], ["Ga", 0.6667, 0.8333, 0.3832], ["Ga", 0.5, 0.0, 0.3832], ["Ga", 0.6667, 0.3333, 0.3832], ["Ga", 0.8333, 0.6667, 0.3832], ["Ga", 0.8333, 0.1667, 0.3832], ["N", 0.1667, 0.6667, 0.3693], ["N", 0.3333, 1.0, 0.3693], ["N", 0.1667, 0.1667, 0.3693], ["N", 0.3333, 0.5, 0.3693], ["N", 0.5, 0.8333, 0.3693], ["N", 0.5, 0.3333, 0.3693], ["N", 0.6667, 0.6667, 0.3693], ["N", 0.8333, 1.0, 0.3693], ["N", 0.6667, 0.1667, 0.3693], ["N", 0.8333, 0.5, 0.3693], ["N", 0.0, 0.8333, 0.3693], ["N", 1.0, 0.3333, 0.3693], ["H", 0.3333, 1.0, 0.3472], ["H", 0.1667, 0.1667, 0.3472], ["H", 0.3333, 0.5, 0.3472], ["H", 0.5, 0.8333, 0.3472], ["H", 0.6667, 0.6667, 0.3472], ["H", 0.6667, 0.1667, 0.3472], ["H", 0.8333, 0.5, 0.3472], ["H", 0.0, 0.8333, 0.3472], ["H", 1.0, 0.3333, 0.3472], ["Ga", 0.9962, 0.4977, 0.0008], ["Ga", 0.1693, 0.8324, 0.002], ["Ga", 0.0074, 0.0, 0.0016], ["Ga", 0.1632, 0.3263, 0.9989], ["Ga", 0.3283, 0.6627, 0.0021], ["Ga", 0.3353, 0.1709, 0.0008], ["Ga", 0.4979, 0.5025, 0.0001], ["Ga", 0.6695, 0.8532, 0.9987], ["Ga", 0.4992, 0.0099, 0.9963], ["Ga", 0.6644, 0.3456, 0.9998], ["Ga", 0.8354, 0.67, 0.9996], ["Ga", 0.8167, 0.1474, 0.9988], ["N", 0.1631, 0.6629, 0.0153], ["N", 0.333, 0.0021, 0.014], ["N", 0.1679, 0.1681, 0.0149], ["N", 0.3283, 0.4958, 0.0143], ["N", 0.4945, 0.8366, 0.0123], ["N", 0.4997, 0.3392, 0.015], ["N", 0.6675, 0.6765, 0.011], ["N", 0.842, 0.0004, 0.0153], ["N", 0.6657, 0.175, 0.0125], ["N", 0.8344, 0.5042, 0.0147], ["N", 0.0018, 0.8321, 0.0148], ["N", 0.9921, 0.3245, 0.0108], ["Ga", 0.166, 0.6662, 0.057], ["Ga", 0.334, 0.0006, 0.0561], ["Ga", 0.1671, 0.1671, 0.0566], ["Ga", 0.3325, 0.4987, 0.0564], ["Ga", 0.4993, 0.8345, 0.0555], ["Ga", 0.5001, 0.334, 0.0566], ["Ga", 0.6672, 0.6687, 0.0551], ["Ga", 0.8348, 0.0001, 0.0569], ["Ga", 0.6663, 0.1681, 0.0554], ["Ga", 0.8333, 0.5005, 0.0565], ["Ga", 0.0001, 0.833, 0.0567], ["Ga", 0.9988, 0.3313, 0.0551], ["N", 0.0, 0.5, 0.0702], ["N", 0.1667, 0.8333, 0.0702], ["N", 0.0, 0.0, 0.0702], ["N", 0.1667, 0.3333, 0.0702], ["N", 0.3333, 0.6667, 0.0702], ["N", 0.3333, 0.1667, 0.0702], ["N", 0.5, 0.5, 0.0702], ["N", 0.6667, 0.8333, 0.0702], ["N", 0.5, 0.0, 0.0702], ["N", 0.6667, 0.3333, 0.0702], ["N", 0.8333, 0.6667, 0.0702], ["N", 0.8333, 0.1667, 0.0702], ["Ga", 0.0, 0.5, 0.1126], ["Ga", 0.1667, 0.8333, 0.1126], ["Ga", 0.0, 0.0, 0.1126], ["Ga", 0.1667, 0.3333, 0.1126], ["Ga", 0.3333, 0.6667, 0.1126], ["Ga", 0.3333, 0.1667, 0.1126], ["Ga", 0.5, 0.5, 0.1126], ["Ga", 0.6667, 0.8333, 0.1126], ["Ga", 0.5, 0.0, 0.1126], ["Ga", 0.6667, 0.3333, 0.1126], ["Ga", 0.8333, 0.6667, 0.1126], ["Ga", 0.8333, 0.1667, 0.1126], ["N", 0.1667, 0.6667, 0.1265], ["N", 0.3333, 1.0, 0.1265], ["N", 0.1667, 0.1667, 0.1265], ["N", 0.3333, 0.5, 0.1265], ["N", 0.5, 0.8333, 0.1265], ["N", 0.5, 0.3333, 0.1265], ["N", 0.6667, 0.6667, 0.1265], ["N", 0.8333, 1.0, 0.1265], ["N", 0.6667, 0.1667, 0.1265], ["N", 0.8333, 0.5, 0.1265], ["N", 0.0, 0.8333, 0.1265], ["N", 1.0, 0.3333, 0.1265], ["Ga", 0.1667, 0.6667, 0.169], ["Ga", 0.3333, 1.0, 0.169], ["Ga", 0.1667, 0.1667, 0.169], ["Ga", 0.3333, 0.5, 0.169], ["Ga", 0.5, 0.8333, 0.169], ["Ga", 0.5, 0.3333, 0.169], ["Ga", 0.6667, 0.6667, 0.169], ["Ga", 0.8333, 1.0, 0.169], ["Ga", 0.6667, 0.1667, 0.169], ["Ga", 0.8333, 0.5, 0.169], ["Ga", 0.0, 0.8333, 0.169], ["Ga", 1.0, 0.3333, 0.169], ["N", 0.0, 0.5, 0.1829], ["N", 0.1667, 0.8333, 0.1829], ["N", 0.0, 0.0, 0.1829], ["N", 0.1667, 0.3333, 0.1829], ["N", 0.3333, 0.6667, 0.1829], ["N", 0.3333, 0.1667, 0.1829], ["N", 0.5, 0.5, 0.1829], ["N", 0.6667, 0.8333, 0.1829], ["N", 0.5, 0.0, 0.1829], ["N", 0.6667, 0.3333, 0.1829], ["N", 0.8333, 0.6667, 0.1829], ["N", 0.8333, 0.1667, 0.1829], ["Ga", 0.0, 0.5, 0.2253], ["Ga", 0.1667, 0.8333, 0.2253], ["Ga", 0.0, 0.0, 0.2253], ["Ga", 0.1667, 0.3333, 0.2253], ["Ga", 0.3333, 0.6667, 0.2253], ["Ga", 0.3333, 0.1667, 0.2253], ["Ga", 0.5, 0.5, 0.2253], ["Ga", 0.6667, 0.8333, 0.2253], ["Ga", 0.5, 0.0, 0.2253], ["Ga", 0.6667, 0.3333, 0.2253], ["Ga", 0.8333, 0.6667, 0.2253], ["Ga", 0.8333, 0.1667, 0.2253], ["N", 0.1667, 0.6667, 0.2392], ["N", 0.3333, 1.0, 0.2392], ["N", 0.1667, 0.1667, 0.2392], ["N", 0.3333, 0.5, 0.2392], ["N", 0.5, 0.8333, 0.2392], ["N", 0.5, 0.3333, 0.2392], ["N", 0.6667, 0.6667, 0.2392], ["N", 0.8333, 1.0, 0.2392], ["N", 0.6667, 0.1667, 0.2392], ["N", 0.8333, 0.5, 0.2392], ["N", 0.0, 0.8333, 0.2392], ["N", 1.0, 0.3333, 0.2392], ["H", 0.3333, 1.0, 0.2613], ["H", 0.1667, 0.1667, 0.2613], ["H", 0.3333, 0.5, 0.2613], ["H", 0.5, 0.8333, 0.2613], ["H", 0.6667, 0.6667, 0.2613], ["H", 0.6667, 0.1667, 0.2613], ["H", 0.8333, 0.5, 0.2613], ["H", 0.0, 0.8333, 0.2613], ["H", 1.0, 0.3333, 0.2613], ["Hf", 0.2373, 0.7305, 0.6757], ["O", 0.3263, 0.5247, 0.9108], ["Al", 0.5795, 0.4866, 0.9351], ["O", 0.2835, 0.548, 0.854], ["Al", 0.488, 0.0024, 0.6865], ["O", 0.2755, 0.7997, 0.8622], ["O", 0.335, 0.2894, 0.6984], ["Al", 0.447, 0.0469, 0.7834], ["O", 0.7006, 0.9979, 0.97], ["O", 0.1438, 0.0876, 0.8079], ["O", 0.0377, 0.2232, 0.7044], ["O", 0.8408, 0.3615, 0.692], ["Hf", 0.6203, 0.0166, 0.9274], ["Al", 0.1785, 0.1527, 0.9412], ["Hf", 0.8767, 0.356, 0.7729], ["Hf", 0.116, 0.6975, 0.7856], ["Al", 0.8406, 0.5171, 0.9447], ["O", 0.2693, 0.0803, 0.9176], ["Al", 0.6109, 0.568, 0.7822], ["O", 0.6762, 0.6251, 0.9132], ["O", 0.728, 0.5531, 0.8052], ["O", 0.5497, 0.9705, 0.7819], ["Hf", 0.0714, 0.7261, 0.8735], ["O", 0.0253, 0.9907, 0.6496], ["O", 0.0518, 0.9964, 0.9622], ["O", 0.1682, 0.6693, 0.9093], ["O", 0.1525, 0.8049, 0.6469], ["Hf", 0.4238, 0.6107, 0.8211], ["O", 0.1624, 0.8068, 0.9616], ["O", 0.5312, 0.1826, 0.6945], ["O", 0.8802, 0.6886, 0.9597], ["O", 0.9328, 0.2025, 0.7734], ["Al", 0.0611, 0.2668, 0.7442], ["O", 0.1095, 0.3502, 0.8173], ["Hf", 0.9988, 0.15, 0.8139], ["O", 0.4985, 0.5064, 0.6492], ["O", 0.9636, 0.1364, 0.8551], ["O", 0.1972, 0.2465, 0.7563], ["Al", 0.6951, 0.2291, 0.7111], ["O", 0.2978, 0.9221, 0.8066], ["Al", 0.1516, 0.9439, 0.8215], ["O", 0.0361, 0.8315, 0.9092], ["O", 0.9967, 0.5112, 0.8051], ["Al", 0.3098, 0.4857, 0.946], ["O", 0.2161, 0.7458, 0.7444], ["O", 0.3425, 0.199, 0.9621], ["O", 0.1439, 0.5391, 0.6947], ["O", 0.0586, 0.0982, 0.9086], ["O", 0.2601, 0.647, 0.8059], ["O", 0.1394, 0.3088, 0.6501], ["Hf", 0.1618, 0.1655, 0.6789], ["Hf", 0.8788, 0.838, 0.7403], ["O", 0.8494, 0.1658, 0.6486], ["Al", 0.4387, 0.1591, 0.9332], ["O", 0.2764, 0.6138, 0.9631], ["O", 0.3551, 0.078, 0.755], ["O", 0.7881, 0.9316, 0.755], ["Al", 0.0723, 0.5812, 0.7278], ["Al", 0.9034, 0.0634, 0.8883], ["O", 0.0243, 0.5416, 0.8571], ["O", 0.6774, 0.4718, 0.6953], ["O", 0.8024, 0.1006, 0.9109], ["O", 0.5195, 0.4233, 0.7533], ["Al", 0.6185, 0.5369, 0.7239], ["Al", 0.0303, 0.8394, 0.9464], ["Hf", 0.211, 0.9231, 0.7316], ["O", 0.7756, 0.9614, 0.8148], ["O", 0.5425, 0.0137, 0.6483], ["Al", 0.6503, 0.3257, 0.8949], ["O", 0.1804, 0.3122, 0.9579], ["Al", 0.8083, 0.4742, 0.6671], ["O", 0.9673, 0.4776, 0.6471], ["Al", 0.6007, 0.2291, 0.8294], ["Al", 0.7012, 0.0207, 0.6625], ["O", 0.0528, 0.8547, 0.7605], ["Al", 0.4046, 0.9009, 0.8364], ["Hf", 0.9853, 0.8158, 0.6741], ["O", 0.6636, 0.3595, 0.8575], ["O", 0.7304, 0.6518, 0.7509], ["Hf", 0.009, 0.3525, 0.6755], ["O", 0.4449, 0.8111, 0.6882], ["O", 0.3269, 0.1846, 0.6482], ["O", 0.9551, 0.566, 0.7561], ["O", 0.4926, 0.0594, 0.9584], ["O", 0.1434, 0.9467, 0.8596], ["O", 0.8595, 0.6563, 0.8651], ["O", 0.504, 0.8156, 0.8415], ["Al", 0.1558, 0.6537, 0.9463], ["O", 0.7903, 0.8816, 0.8765], ["O", 0.3096, 0.9282, 0.6939], ["Hf", 0.3625, 0.2739, 0.7765], ["O", 0.3234, 0.6453, 0.647], ["O", 0.8061, 0.4433, 0.9117], ["O", 0.0533, 0.4206, 0.7431], ["O", 0.4816, 0.2062, 0.8009], ["O", 0.6621, 0.3542, 0.6456], ["O", 0.4327, 0.4494, 0.8022], ["Hf", 0.494, 0.3264, 0.6736], ["Hf", 0.8369, 0.5151, 0.8318], ["O", 0.5222, 0.6014, 0.7068], ["O", 0.4718, 0.512, 0.9603], ["O", 0.607, 0.6669, 0.85], ["O", 0.5691, 0.1501, 0.9087], ["O", 0.7632, 0.3107, 0.8116], ["O", 0.6689, 0.8507, 0.6502], ["O", 0.5004, 0.837, 0.91], ["O", 0.5225, 0.0687, 0.8448], ["O", 0.0392, 0.7576, 0.8198], ["O", 0.8316, 0.7908, 0.6989], ["Al", 0.6834, 0.8555, 0.8446], ["O", 0.676, 0.4323, 0.9634], ["Hf", 0.5046, 0.6774, 0.6716], ["Al", 0.1334, 0.004, 0.8932], ["Al", 0.1267, 0.5046, 0.831], ["O", 0.0524, 0.7072, 0.7002], ["O", 0.5756, 0.7149, 0.7891], ["O", 0.9906, 0.5179, 0.9603], ["Hf", 0.3418, 0.6821, 0.8879], ["Al", 0.7303, 0.6929, 0.8787], ["O", 0.8506, 0.6445, 0.6495], ["Al", 0.6666, 0.9055, 0.7826], ["O", 0.5115, 0.3324, 0.9158], ["O", 0.7159, 0.264, 0.7472], ["O", 0.6712, 0.0628, 0.6976], ["O", 0.1004, 0.9877, 0.7049]]}, "definitions": "The barrier for holes is the channel's valence edge less the insulator's, and that for electrons is the insulator's conduction edge less the channel's. By our own rule, the glass's valence edge passes over one filled level for every 20 anions, which in oxides usually puts it 0.2 to 0.7 eV under the highest, and with nitrogen can put it further. Its conduction edge passes over up to as many empty levels that are spread over fewer than ten atoms.", "run_times": ["r²SCAN and HSE06 on the channel's crystal (4 atoms): 11 s on 16 vCPUs (Intel Xeon).", "melt, quench and vibrations of the glass with PET-MAD, 6 runs (108 atoms): 1,012 to 2,528 s each on 4 vCPUs (AMD EPYC, Intel Xeon).", "r²SCAN relaxation of the glass in the DFT code, 6 runs (108 atoms): 90 to 277 s each on 16 vCPUs (AMD EPYC, Intel Xeon).", "levels of the glass in the DFT code, once with HSE06 and twice with dielectric-dependent PBE0, 6 runs (108 atoms): 257 to 540 s each on 16 vCPUs (AMD EPYC, Intel Xeon).", "melt and quench of the insulator on the channel with PET-MAD, 10 runs (293 atoms): 744 to 1,775 s each on 16 vCPUs (AMD EPYC, Intel Xeon).", "r²SCAN relaxation of the stack in the DFT code, 10 runs (383 atoms): 344 to 1,208 s each on 16 vCPUs (AMD EPYC, Intel Xeon)."]}